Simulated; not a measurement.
{"formula": "SrVSi2O6", "space_group": "C2/c", "property": "dielectric response", "method": {"name": "r²SCAN+U (U = 1 eV on V) finite displacements for the vibrations and the Born charges, by forces and Berry phases, and HSE06 perturbation theory for the electronic permittivity, at 0 K, in its magnetic order", "program": "dft", "known_error": "In our tests of this method on magnetic insulators in which HSE06 gave a value, most of them with a U, the electronic permittivity was typically 5% from the measured one (12 crystals, whose mean errors reached 10%), and the static one typically 7% (15, many measured at room temperature, whose mean errors reached 21%)."}, "notes": ["Perturbation theory here doesn't take r²SCAN with spin, so the electronic permittivity is HSE06's, on the same structure.", "The indices and the reflectance, at normal incidence, hold well below the gap and above the vibrations, and the polarisability is by Clausius and Mossotti's relation. A single permittivity is a mean over directions, and the single index and the reflectance follow from the mean electronic permittivity. The principal indices are listed lowest first, and the birefringence is their spread.", "Tensors have x along a and y in the plane of a and b, and a Born tensor is that of the atom at its site's listed position, with a row for each direction of the field. An element's sites are numbered in the structure's order.", "The listed frequencies are harmonic, at Γ and transverse, with each degenerate set given once. Stability away from Γ wasn't calculated.", "The remaining notes are on the crystal's structure and ground state.", "In our tests on oxides, the gap in r²SCAN with a U missed measured ones by 0.5 eV on average, and was about as often too wide as too narrow.", "r²SCAN+U can choose the wrong magnetic order, or give one to a crystal that really has none."], "values": {"static_permittivity": 9.03, "electronic_permittivity": 3.06, "ionic_permittivity": 5.97, "refractive_index": 1.75, "principal_refractive_indices": [1.729, 1.753, 1.77], "birefringence": 0.041, "reflectance_below_the_gap": 0.074, "electronic_polarisability_Å3_per_formula_unit": 11.5, "static_permittivity_tensor": [[12.3, 0, -1.99], [0, 6.65, 0], [-1.99, 0, 8.11]], "electronic_permittivity_tensor": [[3.0, 0, 0.04], [0, 3.07, 0], [0.04, 0, 3.12]], "born_charges_e": [{"site": "Sr", "mean": 2.58, "tensor": [[2.41, 0, 0.07], [0, 2.61, 0], [0.07, 0, 2.71]]}, {"site": "V", "mean": 1.95, "tensor": [[1.99, 0, 0.18], [0, 2.06, 0], [0.15, 0, 1.79]]}, {"site": "Si", "mean": 3.3, "tensor": [[3.25, -0.31, 0.07], [-0.08, 3.24, -0.11], [0.12, -0.05, 3.41]]}, {"site": "O1", "mean": -1.8, "tensor": [[-2.16, 0.23, -0.22], [0.17, -1.56, -0.08], [-0.26, -0.1, -1.67]]}, {"site": "O2", "mean": -1.82, "tensor": [[-1.7, 0.6, -0.2], [0.57, -2.14, 0.14], [-0.17, 0.04, -1.63]]}, {"site": "O3", "mean": -1.94, "tensor": [[-1.58, -0.18, 0.23], [-0.15, -1.87, 0.59], [0.21, 0.67, -2.36]]}], "infrared_active_frequencies_cm-1": [71, 175, 184, 193, 195, 242, 262, 294, 304, 312, 341, 367, 396, 398, 451, 467, 496, 500, 510, 623, 667, 851, 912, 955, 958, 1039, 1046], "permittivity_that_each_adds": [2.53, 0.21, 0.12, 0.27, 0.2, 0.0, 0.19, 0.38, 0.0, 0.09, 0.04, 0.17, 0.02, 0.01, 0.65, 0.09, 0.26, 0.0, 0.0, 0.08, 0.01, 0.21, 0.04, 0.06, 0.13, 0.11, 0.1], "other_optical_frequencies_cm-1": [72, 128, 130, 153, 156, 181, 204, 231, 239, 268, 297, 305, 328, 335, 368, 373, 383, 441, 490, 503, 514, 536, 652, 695, 851, 904, 963, 1001, 1026, 1031], "highest_polar_longitudinal_frequency_cm-1": 1127}, "structure": {"cell": {"a": 9.975, "b": 9.307, "c": 5.26, "beta": 103.8}, "sites": [["Sr", "4e", 0, 0.1969, 0.25], ["V", "4e", 0, 0.592, 0.25], ["Si", "8f", 0.2149, 0.0908, 0.782], ["O", "8f", 0.1196, 0.4176, 0.1471], ["O", "8f", 0.1437, 0.2424, 0.7042], ["O", "8f", 0.1536, 0.0156, 0.0197]], "relaxed_in": "r²SCAN+U (U = 1 eV on V)", "starting_structure": "a guess, made by putting other elements into another crystal's structure, and relaxing or resizing it with learned potentials"}, "ground_state": {"method": "r²SCAN+U", "program": "dft", "energy_above_hull_meV_per_atom": 0, "magnetic_order": "antiferromagnetic"}, "notes_on_the_results": {"notes": ["Of the 5.97 that the ions add to the mean permittivity, 2.53 comes from the vibration at 71 cm⁻¹ (kinetic energy 49% Sr, 34% O and 14% V) and 0.65 from that at 451 cm⁻¹ (68% O and 24% Si). The polar vibrations' mean frequency, weighted by what each adds and taken over inverse squares, is 105 cm⁻¹.", "The lowest optical vibration's kinetic energy is 49% Sr, 34% O and 14% V, and the highest one's 56% O and 44% Si.", "The structure's symmetry forbids piezoelectricity.", "For comparison, the crystal was relaxed again and calculated wholly in PBEsol, with a U of 2.4 eV on V. Its volume there is 0.7% smaller. Its gap on the k-mesh is then 2.25 eV. That gives a mean electronic permittivity of 3.42 and a static one of 9.43, with the lowest vibration at 72 cm⁻¹. That relaxation, and any run in PBEsol with phonons or Berry phases, count in this record's times, but not in its values."]}, "run_times": {"this_property": ["r²SCAN+U finite-difference Γ-point phonons with their ground state (20 atoms, 75 k-points, spin-polarised): 14 min on 16 vCPUs (Intel Xeon).", "r²SCAN+U single point with Berry-phase polarisation, 31 runs (20 atoms, 150 k-points, spin-polarised): 19 to 68 s each on 16 vCPUs, summing to 22 min.", "HSE06 single point (20 atoms, 24 k-points, spin-polarised): 24 s on 16 vCPUs (AMD EPYC).", "HSE06 DFPT permittivity and Born charges with their ground state (20 atoms, 24 k-points, further k-points of its own for the field's response, spin-polarised): 5.4 min on 32 vCPUs (Intel Xeon).", "PBEsol+U single point (20 atoms, 40 k-points, spin-polarised): 35 s on 4 vCPUs (Intel Xeon).", "PBEsol+U single point (20 atoms, 180 k-points, spin-polarised): 13 s on 16 vCPUs (AMD EPYC).", "PBEsol+U relaxation (20 atoms, 40 k-points, spin-polarised, 6 steps): 15 s on 16 vCPUs (Intel Xeon).", "PBEsol+U single point with band energies, 2 runs (20 atoms, 180 k-points, spin-polarised): 21 s (bands at 20 k-points) and 59 s (bands at 97 k-points) on 16 vCPUs (Intel Xeon).", "PBEsol+U DFPT Γ-point phonons, permittivity and Born charges with their ground state (20 atoms, 75 k-points, further k-points of its own for the field's response, spin-polarised): 4.2 min on 16 vCPUs (Intel Xeon).", "Together these used 14 vCPU-hours."]}}